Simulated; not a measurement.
{"formula": "MnPtPuO6", "space_group": "C2/c", "property": "relaxed structure and formation energy", "method": {"name": "r²SCAN+U (U = 1.7 eV on Mn and 1 eV on Pu)", "program": "dft", "known_error": "On 18 oxides and halides of Np and Pu in our tests, each left out of the fit of its elements' energies, it missed measured formation enthalpies by 0.04 eV per atom on average, but, partly against estimated enthalpies, it put some halides 0.05 to 0.27 too low."}, "notes": ["A learned potential took the relaxation's first steps, and DFT finished it. No distortion of lower symmetry was looked for, except any that an order of spins or orbitals brings, so the crystal may be unstable against one.", "The values with spin–orbit coupling rest on a further run, with no atom moved and the spins started along c. All the others leave it out.", "The hull is built from a list of measured and predicted phases of these elements, in the same method. Most of those were relaxed by a learned potential and then loosely by DFT, which in a few left the potential's cell as it was.", "The energies of the metals with a U, and of O₂, F₂ and Cl₂, each have a shift that is fitted to measured formation enthalpies.", "The density takes Pu's mass number as 244.", "A label such as O1 counts that element's sites, in the structure's order.", "The formation energy is relative to Mn's fitted energy, fcc Pt, Pu's fitted energy and O₂'s fitted energy.", "Our list of phases has no other structure of this formula, so none was compared.", "The moments on plutonium are the spins alone, without the orbital moment, which opposes the spin and is usually as large or larger. The real moments on plutonium, and their order, may be quite different, or they may vanish.", "Plutonium has no stable isotope, so this crystal is radioactive.", "The formation energy isn't corrected for spin–orbit coupling.", "In our tests on oxides, the gap in r²SCAN with a U missed measured ones by 0.5 eV on average, and was about as often too wide as too narrow.", "r²SCAN+U can choose the wrong magnetic order, or give one to a crystal that really has none.", "With a U, an order of the d orbitals can distort a crystal far more than it really does."], "caution": "Some of these results are doubtful; see the notes after them.", "structure": {"cell": {"a": 5.367, "b": 8.849, "c": 8.942, "beta": 93.42}, "sites": [["Mn", "4a", 0, 0, 0], ["Pt", "4e", 0, 0.3293, 0.25], ["Pu", "4e", 0, 0.6652, 0.25], ["O", "8f", 0.1434, 0.1646, 0.121], ["O", "8f", 0.1533, 0.4889, 0.1273], ["O", "8f", 0.1749, 0.1622, 0.6232]], "relaxed_in": "r²SCAN+U (U = 1.7 eV on Mn and 1 eV on Pu)", "before_relaxation": {"source": "a calculated one from the Alexandria database", "space_group": "P-31c", "cell": {"a": 5.264, "c": 9.518}, "sites": [["Mn", "2b", 0, 0, 0], ["Pt", "2c", "1/3", "2/3", 0.25], ["Pu", "2d", "2/3", "1/3", 0.25], ["O", "12i", 0.008, 0.3452, 0.131]]}}, "values": {"formation_energy_eV_per_atom": -1.865, "energy_above_hull_meV_per_atom": 192, "band_gap_eV": 0.4, "gap_is_direct": false, "least_direct_gap_eV": 0.51, "density_g_per_cm3": 9.25, "volume_Å3_per_atom": 11.77, "magnetic_order": "ferromagnetic", "kind_of_order_is_decided_in_this_method": true, "net_moment_μB_per_formula_unit": 7.0, "band_gap_with_spin_orbit_eV": 0.41, "dimensions_of_bonding": 3, "is_polar": false, "nearest_neighbours_Å": {"Mn–O": 1.95, "Pt–O": 2.0, "Pu–O": 2.1}, "neighbours": {"Mn": "6 O (2 at 1.95, 2 at 2.01 and 2 at 2.24 Å) [MnO₆ octahedron, uneven bonds, angles 86 to 94°]", "Pt": "6 O (2 at 2.00, 2 at 2.02 and 2 at 2.04 Å) [PtO₆ octahedron, angles 85 to 93°]", "Pu": "6 O (2 at 2.10, 2 at 2.15 and 2 at 2.17 Å) [PuO₆ octahedron, angles 83 to 97°]", "O1": "1 Mn at 1.95 Å, 1 Pt at 2.04 Å and 1 Pu at 2.17 Å", "O2": "1 Pt at 2.00 Å, 1 Pu at 2.10 Å and 1 Mn at 2.24 Å", "O3": "1 Mn at 2.01 Å, 1 Pt at 2.02 Å and 1 Pu at 2.15 Å"}, "shortest_distances_of_other_pairs_Å": {"Pt–Pu": 2.97, "Mn–Pt": 3.67, "Mn–Pu": 3.69}, "lowest_mixture_of_other_formulas": [{"formula": "MnO2", "space_group": "P4_2/mnm", "share_of_atoms": 0.333, "formation_energy_eV_per_atom": -1.836, "structure_is_from": "the Materials Project"}, {"formula": "PtO2", "space_group": "Pnnm", "share_of_atoms": 0.333, "formation_energy_eV_per_atom": -0.724, "structure_is_from": "the Materials Project"}, {"formula": "PuO2", "space_group": "Fm-3m", "share_of_atoms": 0.333, "formation_energy_eV_per_atom": -3.613, "structure_is_from": "the Materials Project"}], "energy_above_that_mixture_meV_per_atom": 192}, "notes_on_the_results": {"notes": ["The crystal's relaxation began in space group P-31c with 18 atoms in the primitive cell, and didn't keep that symmetry.", "Through its 6 O, Mn shares corners with 6 Pt and 6 Pu. Through its 6 O, Pt shares edges with 3 Pu, and corners with 6 Mn. Through its 6 O, Pu shares edges with 3 Pt, and corners with 6 Mn.", "The gap depends on the magnetic order: on the k-points of the final runs in r²SCAN+U, an order with opposed spins at +9.8 meV per Mn or Pu atom has a gap about 0.4 eV wider than the given order's.", "Occupations of the d and f shells' natural orbitals, out of 1 for each spin, with U = 1.7 eV on Mn and 1 eV on Pu: Mn, majority 0.99 × 3, 0.96, 0.52 and minority 0.22, 0.13, 0.08, 0.05 × 2; Pu, majority 0.99, 0.98 × 2, 0.39, 0.35, 0.30, 0.01 and minority 0.21, 0.20, 0.18, 0.07, 0.06, 0.05, 0.01. These 5f orbitals are found without spin–orbit coupling, which would mix them, so the real states are combinations of them.", "The electrons with a U may settle in several states, and this is the lowest that a search found in this cell. The orbitals with a U have less symmetry than the starting structure, and the atoms were free to follow.", "The band gap is indirect, from a point near k = (0.67, 0, 0.07) to a point near k = (0.31, 0, −0.52). Both edges of the gap belong to the majority spin. The least direct gap within one spin lies at a point near k = (0.26, 0, −0.48). Here k is in the reciprocal axes of the conventional cell.", "Spin–orbit coupling changes the gap by at most a third, and on average narrows the direct gaps by under a third of the least one, so the bands are taken not to be inverted by it."]}, "run_times": {"relaxation_and_ground_state": ["The learned potential PET-OMat, first guess at the structure, which DFT may not use (18 atoms): 13 s on 4 vCPUs (AMD EPYC).", "r²SCAN+U single point, 12 runs (18 atoms, spin-polarised): from 25 s (32 k-points, light settings) to 11 min (48 k-points) on 4 vCPUs (Intel Xeon), summing to 36 min.", "r²SCAN+U single point, 24 runs (spin-polarised): from 34 s (18 atoms, 108 k-points, light settings) to 7.6 min (36 atoms, 120 k-points) on 16 vCPUs (Intel Xeon), summing to 70 min.", "r²SCAN+U single point (72 atoms, 48 k-points, spin-polarised, light settings): 22 min on 32 vCPUs (Intel Xeon).", "r²SCAN+U search for the lowest filling of the orbitals, 3 runs (18 atoms, spin-polarised, light settings): from 49 s (18 k-points) to 5.9 min (12 k-points) on 4 vCPUs (Intel Xeon), summing to 12 min.", "r²SCAN+U relaxation, 5 runs (spin-polarised): from 1.8 min (18 atoms, 108 k-points, 2 steps) to 16 min (18 atoms, 108 k-points, 17 steps) on 16 vCPUs, summing to 31 min.", "r²SCAN+U single point with band energies, 4 runs (18 atoms, spin-polarised): from 25 s (60 k-points, bands at 23 k-points) to 2.4 min (240 k-points, bands at 175 k-points) on 16 vCPUs, summing to 5.2 min.", "r²SCAN+U+SOC single point with band energies, 2 runs (18 atoms, 60 k-points): 3.6 min (bands at 23 k-points) and 16 min (with a search for the band edges over many further k-points) on 16 vCPUs (Intel Xeon).", "Together these used 49 vCPU-hours."]}}